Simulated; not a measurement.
{"formula": "CuNiPtS4", "space_group": "Imma", "property": "orbital make-up of the electronic states", "method": {"name": "r²SCAN, with Löwdin's projections of the states", "program": "our DFT code", "known_error": "In our tests on 61 crystals, our DFT code and VASP agreed within 0.05 eV on a centre and 1 point on a share nine times in ten, but another choice of orbitals often changes a share by 10 to 60% of itself, and typically moves a centre by 0.1 eV, or by 0.3 for an early metal's d and 0.7 for a metal's p."}, "notes": ["Our DFT code projects the states on free atoms' orbitals, made orthogonal by Löwdin's method, and our own script averages over energy, so counts and shares are approximate.", "A shell's centre is the mean energy of the middle 80% of its filled states, over all its element's atoms, and its marks are the means around their 10% and 90% points. Its count includes its share of the bonds, so a formally empty shell has one too.", "Energies are from the Fermi level, and states are counted down to −12 eV, or −17 for S 3p. A shell may have gaps between its marks, so its centre is a mean and needn't be a level. Weight in a distant band can pull a mark far out, and the centre too.", "Densities of states are of both spins, and are converged to about 5%, except beside narrow peaks and in dips. Those at the Fermi level are averaged over about 0.1 eV, so beside a steep edge they take in its tail.", "The rest of the states lies in shells that aren't named, such as most elements' outer s, or in no orbital, as between the atoms. Most metals' empty p shells aren't projected on, so their neighbours' counts and shares take in part of that weight.", "These states are calculated without spin–orbit coupling, which would split Pt 5d.", "The remaining notes are on the crystal's structure and ground state.", "Without a U, r²SCAN can turn an insulating sulfide or selenide with moments into a metal, as r²SCAN did GaV₄S₈ in our tests, though most such metals had no gap in HSE06 either.", "r²SCAN can give a metal moments that are too large, or that the real one lacks, and can choose the wrong order."], "structure": {"cell": {"a": 6.77, "b": 6.975, "c": 9.921}, "sites": [["Cu", "4e", 0, 0.25, 0.6383], ["Ni", "4c", 0.25, 0.25, 0.25], ["Pt", "4a", 0, 0, 0], ["S", "8h", 0, 0.0246, 0.2395], ["S", "8i", 0.2384, 0.25, 0.0098]], "relaxed_in": "r²SCAN", "starting_structure": "a calculated one from the Alexandria database"}, "values": {"filled_shells": {"Cu 3d": {"electrons_per_atom": 9.6, "centre_eV": -2.51, "lower_mark_eV": -4.2, "upper_mark_eV": -1.2}, "Ni 3d": {"electrons_per_atom": 8.5, "centre_eV": -2.81, "lower_mark_eV": -4.9, "upper_mark_eV": -1.5}, "Pt 5d": {"electrons_per_atom": 8.2, "centre_eV": -4.65, "lower_mark_eV": -6.8, "upper_mark_eV": -2.2}, "S 3p": {"electrons_per_atom": 4.6, "centre_eV": -4.14, "lower_mark_eV": -6.8, "upper_mark_eV": -1.0}}, "states_at_the_fermi_level_per_eV_per_atom": 0.24, "mean_states_per_eV_per_atom_in_ranges_from_the_fermi_level": {"−1.5 to 0 eV": 0.52, "−0.3 to 0 eV": 0.26, "0 to 0.3 eV": 0.22, "0 to 1.5 eV": 0.4}, "shares_at_the_fermi_level_percent": {"S 3p": 59, "Ni 3d": 23, "Cu 3d": 10, "Pt 5d": 3, "the rest": 5}, "states_at_the_fermi_level_per_eV_per_atom_of_its_element": {"Cu 3d": 0.16, "Ni 3d": 0.39, "Pt 5d": 0.054, "S 3p": 0.25}}, "ground_state": {"method": "r²SCAN", "program": "our DFT code", "energy_above_hull_meV_per_atom": 0, "magnetic_order": "ferromagnetic"}, "notes_on_the_results": {"notes": ["Within 1.5 eV of the Fermi level the density of states, per eV and atom and averaged over about 0.1 eV, is highest (0.95) at the lower end of that range. Within 1.5 eV of the Fermi level it is lowest (0.19) at +0.45 eV."]}, "run_times": {"this_property": ["Our DFT code, r²SCAN single point with density of states (14 atoms, 7×7×7 k-mesh, 14×14×14 k-mesh for the density of states, spin-polarised): 1.9 min on 16 vCPUs (AMD EPYC)."]}}